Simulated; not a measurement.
{"formula": "HoIr2", "space_group": "Fd-3m", "property": "relaxed structure and ground state", "method": {"name": "RPBE", "program": "our DFT code", "in_general": "The crystal is relaxed with density functional theory in our DFT code, a plane-wave PAW code, using RPBE, a GGA functional, with spin. DFT starts from a learned potential's guess (PET-MAD or PET-OMat) where that lies near the starting structure, and from the starting structure too where the guess goes far. A few collinear magnetic orders are tried wherever a moment survives, and the relaxation keeps the starting symmetry unless such an order lowers it. All this is at 0 K, for perfectly ordered crystals, without zero-point energy, spin–orbit coupling, a Hubbard U or long-range dispersion forces.", "caveats": ["Holding 4f in the core can leave false steps in formation energy against La and Lu, which keep it in the valence. We haven't measured them in RPBE. A frozen 4f shell overstates the lanthanides' contraction. In our r²SCAN tests against measured cells, insulators' volumes were typically 2% too large with Pr or Nd and 1 to 2% too small with Dy to Tm, against 0.5% too large with Y, La or Lu.", "Our PAW files hold the 4f electrons of Ho in the core, as those of a trivalent ion, so its 4f moments and levels are left out unless a method treats that shell by name."]}, "notes": ["Ho is calculated as trivalent, with its 4f electrons held in the core, so their moment and levels are left out. Its PAW file is pslibrary's, regenerated by Quantum ESPRESSO 7.5's atomic code with an added f projector that was set by agreement with VASP.", "Holding 4f in the core can leave false steps in formation energy against La and Lu, which keep it in the valence. We haven't measured them in RPBE. A frozen 4f shell overstates the lanthanides' contraction. In our r²SCAN tests against measured cells, insulators' volumes were typically 2% too large with Pr or Nd and 1 to 2% too small with Dy to Tm, against 0.5% too large with Y, La or Lu."], "values": {"volume_Å3_per_atom": 18.31, "density_g_per_cm3": 16.61, "formation_energy_eV_per_atom": -0.805, "band_gap_eV": 0.0, "magnetic_order_without_4f_moments": "none"}, "structure": {"origin_choice": 2, "cell": {"a": 7.602}, "sites": [["Ho", "8a", 0.125, 0.125, 0.125], ["Ir", "16d", 0.5, 0.5, 0.5]], "relaxed_in": "RPBE", "starting_structure": "a measured one from the Crystallography Open Database", "before_relaxation": {"space_group": "Fd-3m", "origin_choice": 2, "cell": {"a": 7.503}, "sites": [["Ho", "8a", 0.125, 0.125, 0.125], ["Ir", "16d", 0.5, 0.5, 0.5]]}}, "measured": ["Measured at an unlisted temperature: a = 7.503 Å (Felcher and Koehler, Physical Review 131, 1518, 1963; COD 1523599). The relaxed volume is 4.0% larger."], "notes_on_the_results": {"notes": ["Relaxed HoIr₂: space group Fd-3m, 6 atoms in the primitive cell, 18.31 Å³ per atom, 16.61 g/cm³", "Neighbours: Ho has 12 Ir at 3.15 Å and 4 Ho at 3.29 Å. Ir has 6 Ir at 2.69 Å and 6 Ho at 3.15 Å [icosahedron].", "Formation energy: −0.805 eV per atom, from hcp Ho (space group P6_3/mmc) and fcc Ir (space group Fm-3m).", "Magnetism: no moments. No lower state came from starting with parallel spins. Ho's 4f moment is left out, since its 4f electrons are held in the core.", "Band gap (RPBE): none, so it is a metal. The density of states at the Fermi level, averaged over about 0.1 eV, is 0.57 per eV per atom."]}, "run_times": {"this_calculation": ["Our DFT code, RPBE single point, 5 runs (6 atoms): from 2 s (7×7×7 k-mesh, light settings) to 11 s (7×7×7 k-mesh, spin-polarised, light settings) on 4 vCPUs, summing to 28 s.", "Our DFT code, RPBE relaxation (6 atoms, 7×7×7 k-mesh, 5 steps): 20 s on 4 vCPUs (Intel Xeon).", "Our DFT code, RPBE single point with band energies (6 atoms, 432 k-points, bands at 72 k-points): 5 s on 4 vCPUs (AMD EPYC).", "Together these used 3.5 vCPU-minutes."]}}